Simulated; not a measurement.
{"material": "amorphous DyLaO₃ on monolayer MoS₂", "family": "amorphous insulators on monolayer channels", "design": {"channel": "MoS2", "host": "Dy", "guest": "La", "share": 0.5, "nitrogen": 0}, "what": "one cell of amorphous DyLaO₃", "formula": "Dy19La19O57", "method": "Quenched from the melt with the learned potential PET-MAD, which also gave the vibrations, and relaxed with its cell in r²SCAN (our DFT code). The gap with vibrations is from one snapshot, so its difference from the gap at rest is noisy. A gap is at Γ. It passes over one filled level for every 20 anions, and up to as many empty ones that are spread over fewer than ten atoms. The optical permittivity is from r²SCAN in VASP.", "check_against_measurements": {"summary": "This method failed its check, against 20 barriers for holes by photoemission on MoS₂ and WS₂ of one or more layers. A change of insulator was 1.31 eV off (root mean square), where 0.5 was allowed and predicting no change gives 1.28. The values were 1.0 eV off, and the worst, one each of TiO₂ and ZnO, 2.5 eV. Three changes of channel on silica were 0.95 eV off, against 0.57. Six conduction edges by internal photoemission were from 0.4 eV too low to 1.4 eV too high. These figures are from before hydrogen was tethered to the anions in the melt. The channel's gap, which the barrier for electrons subtracts, is unchecked, as are the density, the permittivity and the bonds.", "properties": {}}, "known_limit": "Where our DFT code holds a lanthanide's 4f shell in the core, it uses pslibrary's PAW files with an added f projector. That projector was set by agreement with VASP, so a repeat in VASP isn't wholly independent.", "caveats": ["The learned potential treated Dy as Y. DFT has Dy with its 4f shell in the core, so the edges leave out any 4f levels.", "By our own rule, a cell is partly crystallised if its cations' strongest Bragg peak is over half a perfect crystal's. Glassy ones have 0.15 to 0.4 of it, and some lie between.", "The hybrid's gaps of these glasses can miss those of real films by about 2 eV either way. Silica's is 9.9 eV against a measured 8.9 (Afanas'ev and Stesmans, 2000)."], "quench_ps": 14.1, "partly_crystallised": false, "density_g_cm3": 6.978, "optical_permittivity_zz": 3.98, "gap_ev": {"r2scan": 3.688, "hse06": 4.678, "dielectric_dependent_pbe0": 5.42, "dielectric_dependent_pbe0_with_vibrations": 5.106}, "cations": {"Dy": {"anions_around": 5.842, "median_bond_angstrom": 2.27}, "La": {"anions_around": 6.053, "median_bond_angstrom": 2.44}}, "largest_force_left_ev_angstrom": 0.055, "structure_from_learned_potential": {"lattice_angstrom": [[11.65, 0.0, 0.0], [0.0, 11.65, 0.0], [0.0, 0.0, 11.65]], "sites_fractional": [["O", 0.6344, 0.852, 0.2947], ["Dy", 0.9263, 0.7462, 0.9151], ["O", 0.0378, 0.6671, 0.0515], ["O", 0.8277, 0.6304, 0.2511], ["Dy", 0.1762, 0.8396, 0.7908], ["O", 0.4643, 0.3239, 0.4824], ["O", 0.0767, 0.669, 0.8055], ["O", 0.0699, 0.4225, 0.9977], ["O", 0.2675, 0.3914, 0.3364], ["O", 0.5772, 0.9948, 0.5985], ["O", 0.81, 0.3735, 0.0747], ["O", 0.2733, 0.9524, 0.9078], ["O", 0.5428, 0.7602, 0.8484], ["La", 0.4399, 0.5497, 0.1511], ["Dy", 0.0939, 0.28, 0.8794], ["Dy", 0.9072, 0.0647, 0.8448], ["O", 0.3084, 0.8296, 0.6438], ["La", 0.4352, 0.8714, 0.2627], ["O", 0.6517, 0.5142, 0.7986], ["O", 0.0814, 0.8983, 0.6154], ["La", 0.8667, 0.2006, 0.1585], ["Dy", 0.1751, 0.7765, 0.4999], ["Dy", 0.6492, 0.871, 0.7311], ["La", 0.8675, 0.8369, 0.2441], ["O", 0.8205, 0.8761, 0.4451], ["La", 0.6426, 0.1558, 0.7152], ["O", 0.0243, 0.1667, 0.7405], ["O", 0.0145, 0.4061, 0.5244], ["O", 0.2843, 0.8496, 0.1271], ["O", 0.5777, 0.4766, 0.294], ["La", 0.6581, 0.9857, 0.0582], ["Dy", 0.4834, 0.4365, 0.8558], ["O", 0.9913, 0.4023, 0.256], ["La", 0.3968, 0.109, 0.9053], ["O", 0.5875, 0.4808, 0.0167], ["O", 0.2996, 0.1058, 0.7067], ["La", 0.1514, 0.0251, 0.0728], ["La", 0.2312, 0.354, 0.1218], ["O", 0.4873, 0.0434, 0.3707], ["O", 0.8921, 0.4505, 0.7316], ["O", 0.6933, 0.177, 0.0524], ["O", 0.732, 0.2384, 0.5559], ["La", 0.4276, 0.6796, 0.6987], ["La", 0.6926, 0.0295, 0.4034], ["O", 0.2874, 0.8842, 0.403], ["O", 0.7452, 0.5164, 0.4849], ["La", 0.3826, 0.2077, 0.3236], ["Dy", 0.9017, 0.281, 0.6264], ["La", 0.3652, 0.5107, 0.4482], ["O", 0.8005, 0.7539, 0.758], ["O", 0.1706, 0.3906, 0.7477], ["La", 0.3874, 0.9921, 0.5494], ["O", 0.4802, 0.2625, 0.792], ["Dy", 0.1209, 0.0835, 0.6056], ["La", 0.6423, 0.6668, 0.3747], ["O", 0.4645, 0.9896, 0.0721], ["Dy", 0.8996, 0.8443, 0.6076], ["O", 0.2413, 0.5702, 0.1377], ["Dy", 0.7605, 0.5918, 0.6625], ["Dy", 0.4019, 0.8253, 0.9779], ["O", 0.0158, 0.9116, 0.8699], ["O", 0.9351, 0.6554, 0.5833], ["Dy", 0.6237, 0.3341, 0.1419], ["O", 0.3011, 0.7089, 0.8673], ["Dy", 0.6479, 0.3588, 0.4339], ["La", 0.3292, 0.2982, 0.6479], ["Dy", 0.9281, 0.5156, 0.1109], ["Dy", 0.7857, 0.4097, 0.8863], ["Dy", 0.0656, 0.5308, 0.6686], ["O", 0.2496, 0.1732, 0.491], ["O", 0.9872, 0.1482, 0.9986], ["O", 0.6995, 0.2478, 0.2959], ["O", 0.2157, 0.6003, 0.55], ["Dy", 0.1833, 0.5753, 0.9457], ["O", 0.4141, 0.4853, 0.6795], ["O", 0.4348, 0.6663, 0.3422], ["La", 0.0937, 0.2795, 0.3812], ["O", 0.609, 0.7127, 0.598], ["O", 0.1963, 0.1744, 0.2216], ["O", 0.0352, 0.9035, 0.1649], ["O", 0.4347, 0.3086, 0.1561], ["Dy", 0.6588, 0.6638, 0.9675], ["O", 0.8039, 0.2336, 0.8012], ["O", 0.3381, 0.4623, 0.965], ["O", 0.0435, 0.7296, 0.3701], ["O", 0.2335, 0.2058, 0.9715], ["La", 0.1502, 0.7361, 0.2021], ["O", 0.8311, 0.5811, 0.9563], ["O", 0.9909, 0.1603, 0.5012], ["La", 0.9383, 0.556, 0.4047], ["O", 0.7754, 0.8172, 0.0196], ["O", 0.7931, 0.0243, 0.2216], ["O", 0.5176, 0.7201, 0.09], ["O", 0.8034, 0.9879, 0.7047], ["O", 0.5892, 0.0122, 0.8539]]}, "structure_after_r2scan": {"lattice_angstrom": [[11.836, 0.292, 0.344], [0.292, 11.507, -0.41], [0.344, -0.41, 11.632]], "sites_fractional": [["O", 0.5986, 0.8412, 0.3151], ["Dy", 0.9222, 0.7395, 0.9163], ["O", 0.9988, 0.6927, 0.0808], ["O", 0.8347, 0.6268, 0.2662], ["Dy", 0.175, 0.8275, 0.7872], ["O", 0.4618, 0.3275, 0.4728], ["O", 0.0784, 0.6617, 0.8144], ["O", 0.0729, 0.4286, 0.9981], ["O", 0.2573, 0.3974, 0.3296], ["O", 0.6017, 0.9887, 0.5948], ["O", 0.8113, 0.373, 0.0816], ["O", 0.2707, 0.9495, 0.8978], ["O", 0.5389, 0.7683, 0.8513], ["La", 0.4236, 0.56, 0.1458], ["Dy", 0.0916, 0.2779, 0.8745], ["Dy", 0.9333, 0.0534, 0.8197], ["O", 0.3271, 0.8155, 0.638], ["La", 0.4143, 0.8798, 0.2672], ["O", 0.6587, 0.5053, 0.8024], ["O", 0.0922, 0.8919, 0.623], ["La", 0.854, 0.1905, 0.1488], ["Dy", 0.2104, 0.7701, 0.493], ["Dy", 0.6641, 0.86, 0.7312], ["La", 0.8605, 0.8336, 0.21], ["O", 0.8071, 0.8587, 0.4224], ["La", 0.661, 0.147, 0.7173], ["O", 0.0431, 0.1614, 0.722], ["O", 0.014, 0.4005, 0.5237], ["O", 0.268, 0.86, 0.1312], ["O", 0.5574, 0.5094, 0.3244], ["La", 0.6405, 0.9934, 0.0488], ["Dy", 0.4975, 0.4244, 0.8568], ["O", 0.0104, 0.4079, 0.2507], ["La", 0.3912, 0.1061, 0.8927], ["O", 0.5926, 0.4837, 0.0194], ["O", 0.3078, 0.108, 0.6948], ["La", 0.143, 0.027, 0.0663], ["La", 0.2224, 0.3614, 0.1229], ["O", 0.4844, 0.0507, 0.3788], ["O", 0.8997, 0.4424, 0.7383], ["O", 0.686, 0.1857, 0.0496], ["O", 0.7361, 0.2397, 0.5551], ["La", 0.4432, 0.6705, 0.7048], ["La", 0.6809, 0.0216, 0.3999], ["O", 0.27, 0.9375, 0.4365], ["O", 0.7609, 0.5081, 0.4855], ["La", 0.3837, 0.2096, 0.315], ["Dy", 0.909, 0.2711, 0.6208], ["La", 0.3624, 0.509, 0.4331], ["O", 0.7758, 0.7284, 0.8005], ["O", 0.1763, 0.408, 0.7654], ["La", 0.412, 0.9817, 0.5634], ["O", 0.4874, 0.249, 0.7854], ["Dy", 0.1447, 0.0698, 0.5713], ["La", 0.6658, 0.6753, 0.3903], ["O", 0.4482, 0.9969, 0.0714], ["Dy", 0.9274, 0.8381, 0.5554], ["O", 0.2265, 0.5826, 0.1197], ["Dy", 0.7702, 0.5801, 0.6698], ["Dy", 0.3904, 0.8262, 0.9789], ["O", 0.021, 0.9029, 0.8888], ["O", 0.9291, 0.6558, 0.5968], ["Dy", 0.6228, 0.3492, 0.1481], ["O", 0.3015, 0.7019, 0.8653], ["Dy", 0.6469, 0.364, 0.4471], ["La", 0.3327, 0.3046, 0.6465], ["Dy", 0.9271, 0.5157, 0.1136], ["Dy", 0.7876, 0.4046, 0.8939], ["Dy", 0.0669, 0.5274, 0.6689], ["O", 0.2464, 0.2047, 0.4869], ["O", 0.9858, 0.1515, 0.9823], ["O", 0.6985, 0.2651, 0.2939], ["O", 0.2159, 0.5917, 0.5626], ["Dy", 0.1952, 0.5578, 0.9262], ["O", 0.4291, 0.4763, 0.6952], ["O", 0.333, 0.6952, 0.3394], ["La", 0.095, 0.2684, 0.3727], ["O", 0.6251, 0.7077, 0.6045], ["O", 0.206, 0.1741, 0.2107], ["O", 0.0246, 0.9323, 0.1823], ["O", 0.4389, 0.3295, 0.1634], ["Dy", 0.6592, 0.6668, 0.9598], ["O", 0.8194, 0.2225, 0.7947], ["O", 0.3493, 0.4552, 0.9666], ["O", 0.0492, 0.7442, 0.4042], ["O", 0.2282, 0.2112, 0.9641], ["La", 0.1375, 0.7498, 0.2099], ["O", 0.8316, 0.5747, 0.9658], ["O", 0.0022, 0.1417, 0.4891], ["La", 0.9511, 0.5527, 0.406], ["O", 0.7621, 0.8174, 0.0324], ["O", 0.7663, 0.0197, 0.2088], ["O", 0.5011, 0.725, 0.0906], ["O", 0.8245, 0.9584, 0.6986], ["O", 0.5923, 0.0131, 0.8499]]}, "run_times": ["r²SCAN and HSE06 on the channel in our DFT code, 2 runs (3 to 12 atoms): 8 to 30 s each on 16 vCPUs (AMD EPYC, Intel Xeon).", "melt, quench and vibrations of the glass with PET-MAD, 6 runs (95 atoms): 1,650 to 1,878 s each on 4 vCPUs (AMD EPYC).", "r²SCAN relaxation of the glass in our DFT code, 6 runs (95 atoms): 185 to 616 s each on 16 vCPUs (AMD EPYC, Intel Xeon).", "levels of the glass in our DFT code, once with HSE06 and twice with dielectric-dependent PBE0, 6 runs (95 atoms): 263 to 731 s each on 16 vCPUs (AMD EPYC, Intel Xeon).", "melt and quench of the film with PET-MAD, 16 runs (117 atoms): 627 to 2,096 s each on 4 vCPUs (AMD EPYC, Intel Xeon).", "relaxation of the sheet on the film with PET-MAD and D3, 16 runs (153 atoms): 317 to 634 s each on 4 vCPUs (AMD EPYC).", "r²SCAN+rVV10 relaxation of the stack in our DFT code, 16 runs (153 atoms): 85 to 170 s each on 16 vCPUs (AMD EPYC)."]}